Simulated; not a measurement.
{"formula": "Mg4Ta2O9", "space_group": "P-3c1", "property": "vacancy", "of": {"defect": "Ta vacancy", "charge": 0}, "method": {"name": "r²SCAN supercell, relaxed in a fixed cell", "program": "dft", "known_error": "In 25 pure metals the vacancy's energy was 0.3 eV from the measured one on average and up to 1.1 eV off, and five vacancies other than O's in compounds with a gap were 0.2 to 1.1 eV too low; no alloy or metallic compound was checked, and of magnetic compounds only two oxides, whose O vacancies were 0.3 and 0.9 eV too high."}, "notes": ["It is in a supercell of 120 atoms that repeats every 10.3 Å.", "In the compound the chemical potential of Ta is at most its element's, and wherever it is lower, the vacancy costs less by as much.", "Only the neutral defect was calculated, though in a crystal with a gap a charged one may cost less.", "The values leave out spin–orbit coupling.", "The remaining notes are on the crystal's structure and ground state.", "In a wide-gap oxide of Ti, V, Nb, Ta, Mo or W, the gap in r²SCAN is typically 0 to 15% below the measured edge of absorption, by our tests."], "caution": "Some of these results are doubtful; see the notes after them.", "values": {"formation_energy_with_its_atom_put_in_its_element_eV": 15.96, "the_same_with_no_atom_moved_eV": 19.21, "element_as": "bcc Ta (space group Im-3m)", "change_of_net_moment_muB": 1.0}, "structure": {"cell": {"a": 5.156, "c": 14.03}, "sites": [["Mg", "4d", "1/3", "2/3", 0.0162], ["Mg", "4d", "1/3", "2/3", 0.3094], ["Ta", "4c", 0, 0, 0.1426], ["O", "6f", 0.2885, 0, 0.25], ["O", "12g", 0.0287, 0.3467, 0.9153]], "relaxed_in": "r²SCAN", "starting_structure": "a measured one from the Crystallography Open Database"}, "ground_state": {"method": "r²SCAN", "program": "dft", "energy_above_hull_meV_per_atom": 0, "magnetic_order": "none"}, "notes_on_the_results": {"notes": ["Relaxing moves the nearest atoms: 6 O by between 1.06 Å inwards and 0.22 Å outwards. That counts only the distance from the site, and the whole move is up to 1.93 Å. The distances that shorten by 0.4 Å or more, to under 3.6 Å, are 2 O–O from 2.98 to 1.36 Å, 1 O–Ta from 3.62 to 3.19 Å, 1 Mg–O from 3.46 to 3.02 Å, 3 Mg–O from 4.71 to 3.12 Å, 1 O–Ta from 4.19 to 3.56 Å, 1 Mg–O from 3.85 to 3.28 Å and 5 more, which may include new bonds.", "The crystal's gap in r²SCAN is 4.85 eV, and the vacancy leaves 10.0 electrons in it, about 0.6 eV above the valence band (from 0.4 to 0.9 eV in this cell), and 1.0 empty states in it, about 1.5 eV above the valence band. Further filled levels lie up to about 0.3 eV above the valence band.", "Many real oxides, nitrides and halides trap a hole on one or two anions beside a cation's vacancy, and a functional without exact exchange tends to spread it. So such a vacancy's empty levels may lie much deeper in the gap, and nothing here shows that it is a shallow acceptor.", "A learned potential (PET-OMat) gave DFT its first guess. It also pushed the atoms around this vacancy to look for other minima, and the lowest that it reached in that way led DFT to the form that counts. Such a search can miss a still lower one. Six further starting structures for DFT had a new bond or two between the vacancy's anions. Those gave no clearly lower form. Also relaxed: the same site from a starting structure with bonded anions, 0.30 eV higher (its largest move is O's 1.82 Å, its shortest new contact is O–O at 1.42 Å and its highest filled level lies about 1.0 eV above the valence band); the same site from a starting structure with bonded anions, 0.53 eV higher (its largest move is O's 1.75 Å, its shortest new contact is O–O at 1.44 Å and its highest filled level lies about 1.0 eV above the valence band); the same site from the undistorted crystal, 1.81 eV higher (its largest move is O's 0.35 Å); the same site from a starting structure with bonded anions, 1.93 eV higher; the same site from a starting structure with bonded anions, 3.19 eV higher; the same site from a starting structure with bonded anions, 3.70 eV higher."]}, "run_times": {"this_property": ["The learned potential PET-OMat, relaxations of a supercell with a vacancy (119 atoms, 1 defect position): 1.9 min on 16 vCPUs (AMD EPYC).", "r²SCAN relaxation in a fixed cell, 17 runs (9 k-points): from 83 s (120 atoms, 6 steps) to 7.0 min (119 atoms, spin-polarised, 11 steps) on 16 vCPUs, summing to 56 min.", "r²SCAN single point, 16 runs (119 atoms, spin-polarised): from 77 s to 3.5 min (both of those: 9 k-points) on 16 vCPUs (AMD EPYC), summing to 35 min.", "r²SCAN single point (30 atoms, 72 k-points): 15 s on 4 vCPUs (Intel Xeon 6975P-C).", "Together these used 25 vCPU-hours.", "Its runs, timed or not, include those on the perfect crystal, but not any shared ones behind its element's energy."]}}